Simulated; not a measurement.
{"formula": "Ni3S2", "space_group": "R32", "property": "an error bar on a formation energy", "method": {"name": "BEEF-vdW's ensemble, starting from the crystal as relaxed in r²SCAN", "program": "VASP 6.6.1", "settings": {"compare": "elements"}, "run_in": "BEEF-vdW", "as_run": ["Energies in BEEF-vdW, by VASP. Each spread is one standard deviation over its ensemble of functionals, with the structures and densities held.", "The crystal was relaxed again in BEEF-vdW, without spin, as its ground state had no moments, and its volume grew by 5.1%."], "by_quantity": ["formation energy: BEEF-vdW, with its ensemble's spread"], "in_general": "The crystal, its elements and competing phases are relaxed in BEEF-vdW, a trained functional with an ensemble of variants (Wellendorff et al., 2012). Of our 124 nonmagnetic compounds, 65% had a measured enthalpy within one spread. BEEF-vdW's formation enthalpies were 0.18 eV per atom too shallow for insulators, 0.12 for carbides, nitrides and borides, and about right for intermetallics. The spread misses errors that all variants share, as in NiO. VASP gives the energies, their parts, forces and stresses, and ASE makes the ensemble's members from the parts. Our own scripts step the structures to their minima, take differences between phases, and work out the members' spread and shares."}, "notes": ["Energies in BEEF-vdW, by VASP. Each spread is one standard deviation over its ensemble of functionals, with the structures and densities held.", "It wasn't set against any competing phase."], "structure": {"cell": {"a": 5.676, "c": 7.059}, "sites": [["Ni", "9d", 0.7449, 0, 0], ["S", "6c", 0, 0, 0.2455]], "relaxed_in": "r²SCAN", "starting_structure": "a measured one from the Crystallography Open Database"}, "values": {"formation_energy_in_BEEF-vdW_in_eV_per_atom": -0.321, "spread_of_the_formation_energy_over_BEEF-vdW's_ensemble_in_eV_per_atom": 0.087}, "notes_on_the_results": {"notes": ["The crystal was relaxed again in BEEF-vdW, without spin, as its ground state had no moments, and its volume grew by 5.1%.", "Formation energy: −0.321 eV per atom, with a spread of 0.087, from ferromagnetic fcc Ni (space group Fm-3m) and orthorhombic S₈ (space group Fddd)."], "on_the_method": {"uncertainty_of_the_calculation": {"formation energy": "0.09 eV per atom"}}}, "run_times": {"this_calculation": ["VASP, BEEF-vdW single point, 2 runs (5 atoms): 16 s (80 k-points, light settings) and 52 s (686 k-points) on 16 vCPUs (AMD EPYC).", "The learned potential PET-OMat, finite-difference Hessian to precondition DFT's relaxation, 2 runs (5 atoms): 8 to 10 s each on 4 vCPUs.", "VASP, BEEF-vdW relaxation, 2 runs (5 atoms): 81 s (500 k-points, 4 steps) and 97 s (686 k-points, 3 steps) on 16 vCPUs (Intel Xeon).", "VASP, BEEF-vdW single point with its error ensemble, 2 runs: 40 s (1 atom, 21×21×21 k-mesh, spin-polarised) and 41 s (5 atoms, 686 k-points) on 16 vCPUs.", "VASP, BEEF-vdW single point with its error ensemble (32 atoms, 32 k-points): 2.8 min on 32 vCPUs (AMD EPYC).", "Together these used 2.9 vCPU-hours."]}}